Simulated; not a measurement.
{"formula": "CsCu2I3", "space_group": "Cmcm", "property": "infrared spectrum", "method": {"name": "r²SCAN+rVV10, from the harmonic vibrations at Γ and the Born charges, with the response to a field in r²SCAN", "program": "dft", "known_error": "In our tests of r²SCAN on 200 measured infrared and Raman lines of 41 crystals, half of the frequencies were within 1.6% and nine in ten within 7%, soft ones worst, but no intensity was compared with a measurement."}, "notes": ["By symmetry, the optical modes are 5Ag + 6B1g + 3B2g + 4B3g, seen in Raman spectra alone; 4B1u + 5B2u + 4B3u, seen in infrared spectra alone; and 2Au, seen in neither.", "Only a few kinds of bond are examined in naming a mode's motion, so it may also stretch others.", "The lines are at their harmonic, transverse frequencies, and a negative one is imaginary. Stability away from Γ wasn't calculated. Intensities are areas, averaged over directions and for a mole of the formula as it's written. A relative one has the largest as 100, and is null where symmetry forbids the line. Brackets give the direction of the field that is absorbed. Only the main shares of the kinetic energy are given.", "The values leave out spin–orbit coupling.", "The remaining notes are on the crystal's structure and ground state.", "r²SCAN binds monovalent Cu in halides too weakly against divalent Cu and the metal, by 0.3 to 0.5 eV for each Cu atom in our tests against measurement. So it makes the real CuCl, CuBr and CuI unstable, and halides with less Cu too stable.", "r²SCAN+rVV10 puts Cu's and Ag's filled d levels too high, so such a compound's gap is typically 1 to 2 eV too narrow, and can close."], "structure": {"cell": {"a": 10.077, "b": 13.066, "c": 6.178}, "sites": [["Cs", "4c", 0, 0.1625, 0.25], ["Cu", "8e", 0.3709, 0, 0], ["I", "4c", 0, 0.63, 0.25], ["I", "8g", 0.2219, 0.8846, 0.25]], "relaxed_in": "r²SCAN+rVV10", "starting_structure": "a measured one from the Crystallography Open Database"}, "values": {"infrared_active_lines": 13, "strongest_line_cm-1": null, "as_calculated_for_the_unstable_structure": {"strongest_line_cm-1": 109, "its_intensity_km_per_mol": 78.1, "total_intensity_km_per_mol": 211, "highest_polar_longitudinal_frequency_cm-1": 158, "lines": [{"frequency_cm-1": -34, "symmetry": "B1g", "relative_intensity": null, "raman_active": true, "kinetic_energy": "Cu 54%, I 42%"}, {"frequency_cm-1": -31, "symmetry": "B2u (∥ b)", "relative_intensity": 0, "raman_active": false, "kinetic_energy": "Cu 56%, I 44%"}, {"frequency_cm-1": 13, "symmetry": "B1g", "relative_intensity": null, "raman_active": true, "kinetic_energy": "I 81%, Cu 16%"}, {"frequency_cm-1": 32, "symmetry": "Ag", "relative_intensity": null, "raman_active": true, "kinetic_energy": "Cs 86%"}, {"frequency_cm-1": 35, "symmetry": "B2u (∥ b)", "relative_intensity": 19, "raman_active": false, "kinetic_energy": "Cs 75%, I 16%"}, {"frequency_cm-1": 42, "symmetry": "B3u (∥ a)", "relative_intensity": 5, "raman_active": false, "kinetic_energy": "Cs 46%, I 38%, Cu 16%"}, {"frequency_cm-1": 45, "symmetry": "B1g", "relative_intensity": null, "raman_active": true, "kinetic_energy": "Cs 72%, I 23%"}, {"frequency_cm-1": 48, "symmetry": "B2u (∥ b)", "relative_intensity": 7, "raman_active": false, "kinetic_energy": "I 87%"}, {"frequency_cm-1": 49, "symmetry": "B1u (∥ c)", "relative_intensity": 0, "raman_active": false, "kinetic_energy": "I 47%, Cu 37%, Cs 16%"}, {"frequency_cm-1": 50, "symmetry": "B3g", "relative_intensity": null, "raman_active": true, "kinetic_energy": "Cs 78%, I 20%"}, {"frequency_cm-1": 52, "symmetry": "B1g", "relative_intensity": null, "raman_active": true, "kinetic_energy": "I 57%, Cu 23%, Cs 21%"}, {"frequency_cm-1": 53, "symmetry": "B2g", "relative_intensity": null, "raman_active": true, "kinetic_energy": "I 67%, Cu 33%"}, {"frequency_cm-1": 56, "symmetry": "B3u (∥ a)", "relative_intensity": 29, "raman_active": false, "kinetic_energy": "I 65%, Cs 33%"}, {"frequency_cm-1": 57, "symmetry": "Ag", "relative_intensity": null, "raman_active": true, "kinetic_energy": "I 86%"}, {"frequency_cm-1": 65, "symmetry": "B1u (∥ c)", "relative_intensity": 15, "raman_active": false, "kinetic_energy": "Cs 62%, I 20%, Cu 18%"}, {"frequency_cm-1": 67, "symmetry": "Au", "relative_intensity": null, "raman_active": false, "kinetic_energy": "Cu 60%, I 40%"}, {"frequency_cm-1": 70, "symmetry": "Ag", "relative_intensity": null, "raman_active": true, "kinetic_energy": "I 71%, Cu 28%"}, {"frequency_cm-1": 71, "symmetry": "B3g", "relative_intensity": null, "raman_active": true, "kinetic_energy": "I 62%, Cs 19%, Cu 19%"}, {"frequency_cm-1": 93, "symmetry": "B2g", "relative_intensity": null, "raman_active": true, "kinetic_energy": "Cu 97%", "motion": "stretches Cu–I"}, {"frequency_cm-1": 101, "symmetry": "B3u (∥ a)", "relative_intensity": 16, "raman_active": false, "kinetic_energy": "I 59%, Cu 41%", "motion": "stretches Cu–I"}, {"frequency_cm-1": 109, "symmetry": "B1u (∥ c)", "relative_intensity": 100, "raman_active": false, "kinetic_energy": "Cu 70%, I 29%", "motion": "stretches Cu–I"}, {"frequency_cm-1": 111, "symmetry": "Au", "relative_intensity": null, "raman_active": false, "kinetic_energy": "I 60%, Cu 40%", "motion": "stretches Cu–I"}, {"frequency_cm-1": 115, "symmetry": "B3g", "relative_intensity": null, "raman_active": true, "kinetic_energy": "I 92%"}, {"frequency_cm-1": 117, "symmetry": "B2g", "relative_intensity": null, "raman_active": true, "kinetic_energy": "Cu 70%, I 30%", "motion": "stretches Cu–I"}, {"frequency_cm-1": 127, "symmetry": "B1g", "relative_intensity": null, "raman_active": true, "kinetic_energy": "Cu 53%, I 47%", "motion": "stretches Cu–I"}, {"frequency_cm-1": 129, "symmetry": "B3u (∥ a)", "relative_intensity": 29, "raman_active": false, "kinetic_energy": "I 79%, Cu 21%", "motion": "stretches Cu–I"}, {"frequency_cm-1": 130, "symmetry": "Ag", "relative_intensity": null, "raman_active": true, "kinetic_energy": "I 99%"}, {"frequency_cm-1": 135, "symmetry": "B1u (∥ c)", "relative_intensity": 2, "raman_active": false, "kinetic_energy": "Cu 55%, I 45%", "motion": "stretches Cu–I"}, {"frequency_cm-1": 139, "symmetry": "B3g", "relative_intensity": null, "raman_active": true, "kinetic_energy": "Cu 73%, I 27%", "motion": "stretches Cu–I"}, {"frequency_cm-1": 142, "symmetry": "B2u (∥ b)", "relative_intensity": 48, "raman_active": false, "kinetic_energy": "Cu 63%, I 37%", "motion": "stretches Cu–I"}, {"frequency_cm-1": 144, "symmetry": "B1g", "relative_intensity": null, "raman_active": true, "kinetic_energy": "I 50%, Cu 50%", "motion": "stretches Cu–I"}, {"frequency_cm-1": 152, "symmetry": "Ag", "relative_intensity": null, "raman_active": true, "kinetic_energy": "Cu 69%, I 31%", "motion": "stretches Cu–I"}, {"frequency_cm-1": 157, "symmetry": "B2u (∥ b)", "relative_intensity": 0, "raman_active": false, "kinetic_energy": "I 56%, Cu 44%", "motion": "stretches Cu–I"}]}}, "ground_state": {"method": "r²SCAN+rVV10", "program": "dft", "energy_above_hull_meV_per_atom": 6, "magnetic_order": "none"}, "notes_on_the_results": {"notes": ["No line or strength counts as a value, since the structure is unstable.", "The Born charges, as means over directions and each element's atoms, are 1.44 for Cs, 0.91 for Cu and −1.09 for I. A line's dipole needn't follow from the mean Born charges, since their principal values run from −1.38 to −0.72 for I.", "An imaginary frequency means that in r²SCAN+rVV10 the crystal would distort along that vibration. Moving the atoms along the vibration at 34i cm⁻¹ would lower the space group to P2_1/m."]}, "run_times": {"this_property": ["r²SCAN+rVV10 finite-difference Γ-point phonons with their ground state (12 atoms, 48 k-points): 77 s on 16 vCPUs (AMD EPYC).", "r²SCAN DFPT permittivity and Born charges with their ground state (12 atoms, 48 k-points, further k-points of its own for the field's response): 24 s on 16 vCPUs (AMD EPYC).", "Together these used 27 vCPU-minutes."]}}